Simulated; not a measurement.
{"formula": "LiAuPo", "space_group": "F-43m", "property": "relaxed structure and formation energy", "method": {"name": "r²SCAN", "program": "our DFT code", "known_error": "On compounds other than oxides and halides in our tests, it missed measured formation enthalpies by 0.06 eV per atom and volumes by 1.6% on average."}, "notes": ["A learned potential took the relaxation's first steps, and DFT finished it. No distortion of lower symmetry was looked for, except any that an order of spins or orbitals brings, so the crystal may be unstable against one.", "The values with spin–orbit coupling rest on a further run, with no atom moved. All the others leave it out. In our tests on six compounds, our DFT code and VASP differed by 0.01 eV per atom on average in the coupling's effect on the formation energy.", "The hull is built from a list of measured and predicted phases of these elements, in the same method. Most of those were relaxed by a learned potential and then loosely by DFT, which in a few left the potential's cell as it was.", "In our tests the cohesive energies of 22 transition metals missed by 0.4 eV per atom on average, and a compound carries its elements' errors in proportion.", "Without spin–orbit coupling, which lowers free atoms of Tl, Pb, Bi and Po, the cohesive energy is too high.", "The density takes Po's mass number as 209.", "The states at the Fermi level are averaged over about 0.1 eV.", "The formation energy is relative to bcc Li, fcc Au and simple cubic Po.", "Rough estimates, from structures that learned potentials relaxed, put some other structures of this formula higher, and DFT didn't calculate them.", "Nearly all the compounds of Po from which the hull is built are copies of like elements' compounds, so a missing competing phase is likelier than usual.", "Polonium has no stable isotope, so this crystal is radioactive."], "values": {"formation_energy_eV_per_atom": -0.503, "energy_above_hull_meV_per_atom": 9, "cohesive_energy_eV_per_atom": 2.89, "band_gap_eV": 0.0, "states_at_fermi_level_per_eV_per_atom": 0.1, "unenhanced_sommerfeld_coefficient_mJ_per_K2_per_mol_of_atoms": 0.23, "density_g_per_cm3": 9.41, "volume_Å3_per_atom": 24.3, "magnetic_order": "none", "formation_energy_with_spin_orbit_eV_per_atom": -0.454, "band_gap_with_spin_orbit_eV": 0.0, "states_at_fermi_level_with_spin_orbit_per_eV_per_atom": 0.12, "dimensions_of_bonding": 3, "is_polar": false, "nearest_neighbours_Å": {"Au–Po": 2.87, "Li–Au": 2.87}, "neighbours": {"Li": "4 Au at 2.87 Å and 6 Po at 3.32 Å", "Au": "4 Po at 2.87 Å and 4 Li at 2.87 Å", "Po": "4 Au at 2.87 Å and 6 Li at 3.32 Å"}, "lowest_mixture_of_other_formulas": [{"formula": "Li2Po", "space_group": "Fm-3m", "share_of_atoms": 0.5, "formation_energy_eV_per_atom": -1.007, "structure_is_by_analogy": true}, {"formula": "AuPo2", "space_group": "P2/c", "share_of_atoms": 0.25, "formation_energy_eV_per_atom": -0.034, "structure_is_by_analogy": true}, {"formula": "Au", "share_of_atoms": 0.25}], "energy_above_that_mixture_meV_per_atom": 9}, "structure": {"cell": {"a": 6.631}, "sites": [["Li", "4a", 0, 0, 0], ["Au", "4c", 0.25, 0.25, 0.25], ["Po", "4b", 0.5, 0.5, 0.5]], "relaxed_in": "r²SCAN", "before_relaxation": {"source": "a guess, made by putting other elements into another crystal's structure, with its cell estimated from like compounds, by learned potentials and a fit to DFT's volumes", "space_group": "F-43m", "cell": {"a": 6.675}, "sites": [["Li", "4a", 0, 0, 0], ["Au", "4c", 0.25, 0.25, 0.25], ["Po", "4b", 0.5, 0.5, 0.5]]}}, "notes_on_the_results": {"notes": ["The relaxed crystal is itself among the listed phases, one built by analogy with a form of LiAuTe.", "No lower state came from starting with parallel spins.", "It has no gap, as the valence and conduction bands overlap, by at least 0.39 eV.", "With spin–orbit coupling it has no gap, as the valence and conduction bands overlap by at least 1.03 eV. Without it there is none, as they overlap by at least 0.39 eV. The two overlaps come from different k-points, so a change in them needn't all be the coupling's."]}, "run_times": {"relaxation_and_ground_state": ["The learned potential PET-MAD, first guess at the structure, which DFT may not use (3 atoms): 10 s on 4 vCPUs (Intel Xeon).", "Our DFT code, r²SCAN single point, 4 runs (3 atoms): from 4 s (432 k-points, light settings) to 14 s (432 k-points, spin-polarised, light settings) on 4 vCPUs (Intel Xeon), summing to 35 s.", "Our DFT code, r²SCAN relaxation, 2 runs (3 atoms): 26 s (14×14×14 k-mesh, 4 steps) and 30 s (8×8×8 k-mesh, 6 steps) on 4 vCPUs (Intel Xeon).", "Our DFT code, r²SCAN single point with band energies, 3 runs (3 atoms, 9×9×9 k-mesh): from 6 s (bands at 5 k-points) to 14 s (bands at 332 k-points) on 4 vCPUs (Intel Xeon), summing to 30 s.", "Our DFT code, r²SCAN single point with density of states (3 atoms, 12×12×12 k-mesh): 18 s on 4 vCPUs (Intel Xeon).", "Our DFT code, r²SCAN+SOC single point with density of states (3 atoms, 12×12×12 k-mesh): 12 s on 16 vCPUs (Intel Xeon).", "Our DFT code, r²SCAN+SOC single point with band energies (3 atoms, 12×12×12 k-mesh, bands at 8 k-points): 28 s on 4 vCPUs (Intel Xeon).", "Together these used 15 vCPU-minutes."]}}